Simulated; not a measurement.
{"formula": "CsPbCl3", "space_group": "Pm-3m", "property": "relaxed structure and ground state", "method": {"name": "r²SCAN+rVV10", "program": "dft", "spin_orbit_shift_from": {"band gap": "r²SCAN+rVV10+SOC", "formation energy": "r²SCAN+rVV10+SOC"}, "in_general": "The crystal is relaxed with density functional theory in a plane-wave PAW code, using r²SCAN+rVV10, with spin. That is r²SCAN, a meta-GGA functional, with the nonlocal rVV10 term for dispersion forces. DFT starts from a learned potential's guess (PET-MAD or PET-OMat) where that lies near the starting structure, and from the starting structure too where the guess goes far. A few collinear magnetic orders are tried wherever a moment survives, and the relaxation keeps the starting symmetry unless such an order lowers it. All this is at 0 K, for perfectly ordered crystals, without zero-point energy, spin–orbit coupling or a Hubbard U."}, "values": {"volume_Å3_per_atom": 35.63, "density_g_per_cm3": 4.16, "formation_energy_eV_per_atom": -1.809, "cohesive_energy_eV_per_atom": 3.37, "band_gap_eV": 2.31, "least_direct_gap_eV": 2.31, "formation_energy_with_spin_orbit_eV_per_atom": -1.749, "band_gap_with_spin_orbit_eV": 1.04, "magnetic_order": "none"}, "structure": {"cell": {"a": 5.627}, "sites": [["Cs", "1a", 0, 0, 0], ["Pb", "1b", 0.5, 0.5, 0.5], ["Cl", "3c", 0, 0.5, 0.5]], "relaxed_in": "r²SCAN+rVV10", "starting_structure": "a calculated one from the Materials Project", "before_relaxation": {"space_group": "Pm-3m", "cell": {"a": 5.68}, "sites": [["Cs", "1a", 0, 0, 0], ["Pb", "1b", 0.5, 0.5, 0.5], ["Cl", "3c", 0, 0.5, 0.5]]}}, "notes_on_the_results": {"notes": ["Relaxed CsPbCl₃: space group Pm-3m, 5 atoms in the primitive cell, 35.63 Å³ per atom, 4.16 g/cm³", "Neighbours: Cs has 12 Cl at 3.98 Å [CsCl₁₂ cuboctahedron]. Pb has 6 Cl at 2.81 Å [PbCl₆ octahedron]. Cl has 2 Pb at 2.81 Å (180° apart) and 4 Cs at 3.98 Å.", "Formation energy: −1.809 eV per atom, from bcc Cs (space group Im-3m), fcc Pb (space group Fm-3m) and Cl₂ molecules.", "Magnetism: no moments survive from a start with parallel spins.", "Band gap (r²SCAN+rVV10): 2.31 eV, direct, at R.", "Band gap in r²SCAN+rVV10, with spin–orbit coupling: 1.04 eV, against 2.31 eV without it. With it the gap is direct, or nearly so.", "In r²SCAN+rVV10 the coupling raises the formation energy by 0.060 eV per atom, to −1.749."]}, "run_times": {"this_calculation": ["r²SCAN+rVV10 single point, 2 runs (5 atoms): 3 s (32 k-points) and 25 s (54 k-points, spin-polarised) on 4 vCPUs.", "r²SCAN+rVV10 relaxation, 2 runs (5 atoms): 15 s (54 k-points, 5 steps) and 22 s (256 k-points, 4 steps) on 4 vCPUs.", "r²SCAN+rVV10 single point with band energies, 2 runs (5 atoms, 54 k-points): 3 s (bands at 11 k-points) and 4 s (bands at 36 k-points) on 4 vCPUs (AMD EPYC).", "r²SCAN+rVV10+SOC single point with band energies (5 atoms, 32 k-points, bands at 6 k-points): 13 s on 4 vCPUs (AMD EPYC).", "r²SCAN+rVV10+SOC single point with band energies (5 atoms, 32 k-points, with a search for the band edges over many further k-points): 13 s on 16 vCPUs (AMD EPYC).", "Together these used 9.1 vCPU-minutes."]}}